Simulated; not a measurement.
{"formula": "ZnTa2O6", "space_group": "Imm2", "property": "electric field gradients and quadrupole couplings", "method": {"name": "r²SCAN", "program": "dft", "known_error": "In our tests on 74 crystals, 83 quadrupole couplings of various elements lay typically 10% from the measured ones, and within 25% four times in five, though small ones can be far off."}, "notes": ["The gradients are for atoms at rest. Vzz is the tensor's principal value of largest size. A coupling is the size of eQVzz/h, for the isotope's tabulated quadrupole moment Q (Stone, IAEA, INDC(NDS)-0833, 2021). A site's number counts its element's sites in the structure's order.", "Spin–orbit coupling is left out, which can move the gradients at and beside Ta. In our tests it moved some heavy elements' by next to nothing, and Bi's in Bi₂Se₃ by over half.", "The remaining notes are on the crystal's structure and ground state.", "In a wide-gap oxide of Ti, V, Nb, Ta, Mo or W, the gap in r²SCAN is typically 0 to 15% below the measured edge of absorption, by our tests."], "structure": {"cell": {"a": 5.625, "b": 7.483, "c": 5.152}, "sites": [["Zn", "2a", 0, 0, 0], ["Ta", "4d", 0, 0.2562, 0.4681], ["O", "2a", 0, 0, 0.6196], ["O", "2b", 0, 0.5, 0.352], ["O", "8e", 0.2277, 0.1842, 0.1815]], "relaxed_in": "r²SCAN", "starting_structure": "a calculated one from the Materials Project"}, "values": {"sites": {"Zn": {"Vzz_1e21_V_per_m2": -2.46, "asymmetry": 0.18, "Vzz_axis": "along c (towards a neighbouring O)", "isotope": "67Zn", "quadrupole_coupling_size_MHz": 7.26, "highest_NQR_line_MHz": 2.17}, "Ta": {"Vzz_1e21_V_per_m2": -10.5, "asymmetry": 0.73, "isotope": "181Ta", "quadrupole_coupling_size_MHz": 807, "highest_NQR_line_MHz": 163}, "O1": {"Vzz_1e21_V_per_m2": -5.63, "asymmetry": 0.67, "isotope": "17O", "quadrupole_coupling_size_MHz": 3.48, "highest_NQR_line_MHz": 0.974}, "O2": {"Vzz_1e21_V_per_m2": 1.5, "asymmetry": 0.34, "isotope": "17O", "quadrupole_coupling_size_MHz": 0.929, "highest_NQR_line_MHz": 0.272}, "O3": {"Vzz_1e21_V_per_m2": -3.05, "asymmetry": 0.2, "isotope": "17O", "quadrupole_coupling_size_MHz": 1.89, "highest_NQR_line_MHz": 0.562}}}, "ground_state": {"method": "r²SCAN", "program": "dft", "energy_above_hull_meV_per_atom": 47, "magnetic_order": "none"}, "notes_on_the_results": {"notes": ["The remaining notes are on the crystal's structure and ground state.", "The crystal's relaxation began in space group Pmn2_1 with 18 atoms in the primitive cell, and ended within 0.03 Å of the higher symmetry of space group Imm2.", "The crystal lies 47 meV per atom above another structure of this formula, a measured one (COD 2002311) in space group Pbcn."]}, "run_times": {"this_property": ["r²SCAN single point with electric field gradients (9 atoms, 7×7×7 k-mesh): 15 s on 4 vCPUs (AMD EPYC)."]}}